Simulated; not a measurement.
{"formula": "Ba2C", "space_group": "P4/mmm", "property": "band gap", "method": {"name": "HSE06, without phonons or spin–orbit coupling", "program": "dft", "known_error": "In our tests HSE06 closed several narrow gaps, of up to 0.3 eV, and an optical one of 0.75 eV. A zero can also be false where the real crystal has a lower symmetry."}, "caution": "The crystal's structure or ground state is in some doubt; see the notes after the results.", "values": {"band_gap_eV": 0.0}, "structure": {"cell": {"a": 4.315, "c": 14.132}, "sites": [["Ba", "1a", 0, 0, 0], ["Ba", "1b", 0, 0, 0.5], ["Ba", "2h", 0.5, 0.5, 0.2447], ["C", "2h", 0.5, 0.5, 0.045]], "relaxed_in": "r²SCAN", "starting_structure": "a calculated one from the Open Quantum Materials Database"}, "ground_state": {"method": "r²SCAN", "program": "dft", "energy_above_hull_meV_per_atom": 39, "band_gap_eV": 0.0, "magnetic_order": "ferromagnetic", "kind_of_order_is_decided_in_this_method": false}, "notes_on_the_results": {"notes": ["Neither spin has a gap at the Fermi level in HSE06.", "The remaining notes are on the crystal's structure and ground state.", "DFT often gives a metal weak moments that the real one lacks, so this one's may not be real."]}, "run_times": {"this_property": ["HSE06 single point with band energies (6 atoms, 98 k-points, bands at 9 k-points, spin-polarised): 57 s on 16 vCPUs (AMD EPYC)."]}}